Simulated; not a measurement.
{"formula": "Mo3Si", "space_group": "Pm-3n", "property": "relaxed structure and ground state", "method": {"name": "r²SCAN+D4", "program": "dft", "in_general": "The crystal is relaxed with density functional theory in a plane-wave PAW code, using r²SCAN+D4, with spin. That is r²SCAN, a meta-GGA functional, with the D4 correction for dispersion forces. DFT starts from a learned potential's guess (PET-MAD or PET-OMat) where that lies near the starting structure, and from the starting structure too where the guess goes far. A few collinear magnetic orders are tried wherever a moment survives, and the relaxation keeps the starting symmetry unless such an order lowers it. All this is at 0 K, for perfectly ordered crystals, without zero-point energy, spin–orbit coupling or a Hubbard U. D4 adds an attraction between pairs of atoms, whose strength goes by their elements, their numbers of neighbours and their estimated charges, and a term for triples. For many elements the pairs' strength can change abruptly with the number of neighbours, which put steps of up to 40 meV per atom in the energies of their measured crystals as we scaled the cells. Such steps turned up with Be, Na, Mg, K, Ca, Cr, Mn, Fe, Co, Ni, Rb, Sr, Tc, Ru, Pd, In, Sn, Cs, Ba, Eu, Re, Os, Tl and Pb, though seldom with some of them. Smaller ones, of up to about 7 meV per atom, also turned up with some of the other elements, most often Mo and W."}, "structure": {"cell": {"a": 4.873}, "sites": [["Mo", "6c", 0.25, 0, 0.5], ["Si", "2a", 0, 0, 0]], "relaxed_in": "r²SCAN+D4", "starting_structure": "a measured one from the Crystallography Open Database", "before_relaxation": {"space_group": "Pm-3n", "cell": {"a": 4.889}, "sites": [["Mo", "6c", 0.25, 0, 0.5], ["Si", "2a", 0, 0, 0]]}}, "values": {"volume_Å3_per_atom": 14.47, "density_g_per_cm3": 9.07, "formation_energy_eV_per_atom": -0.352, "band_gap_eV": 0.0, "magnetic_order": "none"}, "measured": ["Measured at an unlisted temperature: a = 4.889 Å (Dopovidi Akademii Nauk Ukrains'koi RSR, Seriya A: Fiziko-Tekhnichni ta Matematichni Nauki, page 553, 1970; COD 1539541). The relaxed volume is 1.0% smaller."], "notes_on_the_results": {"notes": ["Relaxed Mo₃Si: space group Pm-3n, 8 atoms in the primitive cell, 14.47 Å³ per atom, 9.07 g/cm³", "Neighbours: Mo has 10 Mo (2 at 2.44 and 8 at 2.98 Å) and 4 Si at 2.72 Å. Si has 12 Mo at 2.72 Å [icosahedron].", "Formation energy: −0.352 eV per atom, from bcc Mo (space group Im-3m) and Si (space group Fd-3m).", "Magnetism: no moments. No lower state came from starting with parallel spins.", "Band gap (r²SCAN+D4): none, so it is a metal. The density of states at the Fermi level, averaged over about 0.1 eV, is 0.43 per eV per atom."]}, "run_times": {"this_calculation": ["r²SCAN+D4 single point, 5 runs (8 atoms): from 4 s (7×7×7 k-mesh, light settings) to 13 s (7×7×7 k-mesh, spin-polarised, light settings) on 4 vCPUs (Intel Xeon), summing to 34 s.", "r²SCAN+D4 relaxation (8 atoms, 500 k-points, 5 steps): 8 s on 4 vCPUs (Intel Xeon).", "r²SCAN+D4 single point with band energies (8 atoms, 500 k-points, bands at 85 k-points): 7 s on 4 vCPUs (Intel Xeon).", "Together these used 3.3 vCPU-minutes."]}}